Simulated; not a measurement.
{"formula": "RhAg3Zn4", "space_group": "P4/mmm", "property": "plasma frequency and Fermi velocity", "method": {"name": "r²SCAN", "program": "The DFT code and BoltzTraP2 26.3.1", "known_error": "In our tests on 28 metals, its plasma frequencies missed the measured ones by 13% in the median and were mostly too high, most of all in the magnets Fe and FeSn, at 1.7 and 2.6 times the measured."}, "notes": ["BoltzTraP2 interpolated the bands from 396 irreducible k-points. The sums over the Fermi surface are at 300 K, without spin–orbit coupling. The plasma frequency is Drude's, unscreened. All electrons are taken to have one mean free path λ, which isn't calculated. Correlations that make electrons heavier are left out."], "values": {"plasma_frequency_eV": 6.63, "rms_fermi_velocity_1e5_m_per_s": 9.89, "resistivity_times_mean_free_path_1e-16_ohm_m2": 11.7, "lowest_plasma_frequency_eV": 5.83, "highest_plasma_frequency_eV": 7.0, "resistivity_times_mean_free_path_along_best_axis_1e-16_ohm_m2": 10.6, "resistivity_times_mean_free_path_along_worst_axis_1e-16_ohm_m2": 14.8}, "structure": {"cell": {"a": 3.049, "c": 12.849}, "sites": [["Rh", "1a", 0, 0, 0], ["Ag", "1b", 0, 0, 0.5], ["Ag", "2g", 0, 0, 0.2406], ["Zn", "2h", 0.5, 0.5, 0.1094], ["Zn", "2h", 0.5, 0.5, 0.3706]], "relaxed_in": "r²SCAN", "starting_structure": "a calculated one from the Alexandria database"}, "ground_state": {"method": "r²SCAN", "program": "dft", "energy_above_hull_meV_per_atom": 48, "magnetic_order": "none"}, "notes_on_the_results": {"notes": ["The plasma frequency is 7.00 eV in the ab plane and 5.83 along c, with a root mean square of 6.63. On their own k-mesh, these sums have 0.26 states per eV and atom at the Fermi level.", "The resistivity times λ is 10.6 × 10⁻¹⁶ Ω m² in the ab plane and 14.8 along c, with a harmonic mean of 11.7."]}, "run_times": {"this_property": ["r²SCAN single point with band energies, 2 runs (8 atoms, 507 k-points): 15 s (bands at 84 k-points) and 23 s (bands at 180 k-points) on 4 vCPUs (AMD EPYC).", "r²SCAN single point with band energies, 3 runs (8 atoms, 507 k-points): from 9 s (bands at 396 k-points) to 12 s (bands at 320 k-points) on 16 vCPUs (AMD EPYC), summing to 32 s.", "BoltzTraP2, band interpolation and Boltzmann transport, 3 runs (8 atoms, 6 bands): from 10 s (396 irreducible k-points) to 12 s (180 irreducible k-points) on 4 vCPUs (AMD EPYC), summing to 34 s.", "Together these used 13 vCPU-minutes."]}}